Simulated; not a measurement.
{"formula": "PdSeO3", "space_group": "P2_1/m", "property": "infrared spectrum", "method": {"name": "r²SCAN+rVV10, from the harmonic vibrations at Γ and the Born charges, with the response to a field in r²SCAN", "program": "dft", "known_error": "In our tests of r²SCAN on 200 measured infrared and Raman lines of 41 crystals, half of the frequencies were within 1.6% and nine in ten within 7%, soft ones worst, but no intensity was compared with a measurement."}, "notes": ["By symmetry, the optical modes are 7Ag + 5Bg, seen in Raman spectra alone; and 7Au + 8Bu, seen in infrared spectra alone.", "The lines are at their harmonic, transverse frequencies. Stability away from Γ wasn't calculated. Intensities are areas, averaged over directions and for a mole of the formula as it's written. A relative one has the largest as 100, and is null where symmetry forbids the line. Brackets give the direction of the field that is absorbed. Only the main shares of the kinetic energy are given. A line with no motion named may still stretch bonds.", "The remaining notes are on the crystal's structure and ground state.", "In our tests on compounds of Rh, Ir, Pd, Pt or Au with oxygen or a halogen, the gap in r²SCAN+rVV10 was typically 30 to 50% narrower than HSE06's, which may itself be too wide."], "caution": "Some of these results are doubtful; see the notes after them.", "structure": {"cell": {"a": 3.87, "b": 6.385, "c": 6.112, "beta": 96.4}, "sites": [["Pd", "2a", 0, 0, 0], ["Se", "2e", 0.4376, 0.25, 0.6696], ["O", "2e", 0.2926, 0.25, 0.9411], ["O", "4f", 0.2966, 0.5395, 0.2901]], "relaxed_in": "r²SCAN+rVV10", "starting_structure": "a measured one from the Crystallography Open Database"}, "values": {"infrared_active_lines": 15, "strongest_line_cm-1": 707, "its_intensity_km_per_mol": 518, "total_intensity_km_per_mol": 2051, "highest_polar_longitudinal_frequency_cm-1": 806, "lines": [{"frequency_cm-1": 102, "symmetry": "Au (∥ b)", "relative_intensity": 0, "raman_active": false, "kinetic_energy": "Pd 67%, Se 18%, O 15%"}, {"frequency_cm-1": 136, "symmetry": "Ag", "relative_intensity": null, "raman_active": true, "kinetic_energy": "Se 75%, O 25%", "motion": "shifts SeO₃ groups"}, {"frequency_cm-1": 140, "symmetry": "Bg", "relative_intensity": null, "raman_active": true, "kinetic_energy": "O 56%, Se 44%", "motion": "shifts SeO₃ groups"}, {"frequency_cm-1": 149, "symmetry": "Au (∥ b)", "relative_intensity": 0, "raman_active": false, "kinetic_energy": "Pd 83%, O 17%"}, {"frequency_cm-1": 166, "symmetry": "Bu (⊥ b)", "relative_intensity": 4, "raman_active": false, "kinetic_energy": "Pd 75%, Se 22%"}, {"frequency_cm-1": 170, "symmetry": "Ag", "relative_intensity": null, "raman_active": true, "kinetic_energy": "Se 65%, O 35%", "motion": "shifts SeO₃ groups"}, {"frequency_cm-1": 207, "symmetry": "Bg", "relative_intensity": null, "raman_active": true, "kinetic_energy": "O 68%, Se 32%", "motion": "turns SeO₃ groups"}, {"frequency_cm-1": 224, "symmetry": "Bu (⊥ b)", "relative_intensity": 1, "raman_active": false, "kinetic_energy": "Pd 46%, Se 36%, O 18%"}, {"frequency_cm-1": 228, "symmetry": "Au (∥ b)", "relative_intensity": 2, "raman_active": false, "kinetic_energy": "Pd 48%, O 40%"}, {"frequency_cm-1": 250, "symmetry": "Au (∥ b)", "relative_intensity": 0, "raman_active": false, "kinetic_energy": "O 60%, Pd 24%, Se 16%"}, {"frequency_cm-1": 280, "symmetry": "Ag", "relative_intensity": null, "raman_active": true, "kinetic_energy": "O 70%, Se 30%"}, {"frequency_cm-1": 286, "symmetry": "Bu (⊥ b)", "relative_intensity": 15, "raman_active": false, "kinetic_energy": "Pd 38%, Se 36%, O 26%"}, {"frequency_cm-1": 345, "symmetry": "Bu (⊥ b)", "relative_intensity": 18, "raman_active": false, "kinetic_energy": "O 61%, Pd 25%"}, {"frequency_cm-1": 417, "symmetry": "Ag", "relative_intensity": null, "raman_active": true, "kinetic_energy": "O 94%", "motion": "bends SeO₃ groups"}, {"frequency_cm-1": 429, "symmetry": "Bg", "relative_intensity": null, "raman_active": true, "kinetic_energy": "O 95%", "motion": "turns SeO₃ groups"}, {"frequency_cm-1": 439, "symmetry": "Bu (⊥ b)", "relative_intensity": 10, "raman_active": false, "kinetic_energy": "O 89%"}, {"frequency_cm-1": 470, "symmetry": "Au (∥ b)", "relative_intensity": 0, "raman_active": false, "kinetic_energy": "O 76%, Pd 22%", "motion": "turns SeO₃ groups"}, {"frequency_cm-1": 518, "symmetry": "Ag", "relative_intensity": null, "raman_active": true, "kinetic_energy": "O 95%", "motion": "bends SeO₃ groups"}, {"frequency_cm-1": 549, "symmetry": "Bu (⊥ b)", "relative_intensity": 43, "raman_active": false, "kinetic_energy": "O 80%"}, {"frequency_cm-1": 568, "symmetry": "Bg", "relative_intensity": null, "raman_active": true, "kinetic_energy": "O 100%", "motion": "bends SeO₃ groups"}, {"frequency_cm-1": 578, "symmetry": "Bu (⊥ b)", "relative_intensity": 98, "raman_active": false, "kinetic_energy": "O 94%", "motion": "stretches Se–O antisymmetrically"}, {"frequency_cm-1": 579, "symmetry": "Ag", "relative_intensity": null, "raman_active": true, "kinetic_energy": "O 91%", "motion": "stretches Se–O antisymmetrically"}, {"frequency_cm-1": 585, "symmetry": "Au (∥ b)", "relative_intensity": 54, "raman_active": false, "kinetic_energy": "O 88%", "motion": "bends SeO₃ groups"}, {"frequency_cm-1": 707, "symmetry": "Au (∥ b)", "relative_intensity": 100, "raman_active": false, "kinetic_energy": "O 83%, Se 17%", "motion": "stretches Se–O antisymmetrically"}, {"frequency_cm-1": 757, "symmetry": "Bg", "relative_intensity": null, "raman_active": true, "kinetic_energy": "O 82%, Se 18%", "motion": "stretches Se–O antisymmetrically"}, {"frequency_cm-1": 779, "symmetry": "Bu (⊥ b)", "relative_intensity": 50, "raman_active": false, "kinetic_energy": "O 89%", "motion": "stretches Se–O"}, {"frequency_cm-1": 780, "symmetry": "Ag", "relative_intensity": null, "raman_active": true, "kinetic_energy": "O 90%", "motion": "stretches Se–O symmetrically"}]}, "ground_state": {"method": "r²SCAN+rVV10", "program": "dft", "energy_above_hull_meV_per_atom": 5, "magnetic_order": "none"}, "notes_on_the_results": {"notes": ["The second strongest line, at 578 cm⁻¹, is 98% as strong as the strongest, so a small error could make them change places.", "The Born charges, as means over directions and each element's atoms, are 1.55 for Pd, 2.85 for Se and −1.47 for O."]}, "run_times": {"this_property": ["r²SCAN+rVV10 finite-difference Γ-point phonons with their ground state (10 atoms, 108 k-points): 57 s on 16 vCPUs (AMD EPYC).", "r²SCAN DFPT permittivity and Born charges with their ground state (10 atoms, 108 k-points, 108-point k-mesh for the density and further k-points of its own for the field's response): 18 s on 16 vCPUs (AMD EPYC).", "Together these used 20 vCPU-minutes."]}}